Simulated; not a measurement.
{"formula": "HgWO4", "space_group": "C2/c", "property": "surface energy and band edges", "of": {"face": "(0 0 1)", "termination": "half a plane of Hg, with 2 O at 0.14 Å beneath it as cut"}, "method": {"name": "r²SCAN on a slab, with HSE06 for the band edges that are marked so", "program": "dft", "known_error": "In our tests on ten faces, ionisation energies were on average 0.4 eV off in HSE06 and 0.8 in r²SCAN, and up to 1.1 and 1.7 too low (MgO), and seven faces' affinities 0.3 and 0.4 eV off on average, and up to 0.9 and 1.2; the surface energy is untested."}, "notes": ["The cut leaves half of one plane on each side, and a face that ends in a whole plane can have very different values.", "The cut breaks 5.8 W–O (2.23 Å) and 2.9 Hg–O (2.05 Å) bonds per nm², besides 11.6 Hg–O (2.64 to 2.77 Å) contacts, for the two new faces together.", "The slab is bare and stoichiometric. A learned potential (PET-OMat) chose its cut and starting positions, from which r²SCAN relaxed it, with its middle held. A reconstruction may have been missed.", "The values leave out spin–orbit coupling.", "The remaining notes are on the crystal's structure and ground state.", "The gap in r²SCAN is typically 20 to 30% too narrow, by our tests."], "caution": "Some of these results are doubtful; see the notes after them.", "structure": {"cell": {"a": 11.376, "b": 6.074, "c": 5.146, "beta": 112.59}, "sites": [["Hg", "4c", 0.25, 0.25, 0], ["W", "4e", 0, 0.1879, 0.25], ["O", "8f", 0.0962, 0.0918, 0.0301], ["O", "8f", 0.1152, 0.3649, 0.4734]], "relaxed_in": "r²SCAN", "starting_structure": "a measured one from the Crystallography Open Database", "slab": {"atoms": 120, "thickness_A": 23.8, "surface_cell": {"a": 6.07, "b": 11.38, "gamma": 90.0}}}, "values": {"surface_energy_J_per_m2": 0.55, "ionisation_energy_eV": 7.38, "electron_affinity_eV": 4.66, "ionisation_energy_hse06_eV": 8.01, "electron_affinity_hse06_eV": 4.27, "gap_at_face_eV": 2.72, "tensile_surface_stress_averaged_over_directions_N_per_m": 0.3, "outer_atoms_move_out_from_slab_middle_A": {"Hg": -0.01}}, "ground_state": {"method": "r²SCAN", "program": "dft", "energy_above_hull_meV_per_atom": 0, "magnetic_order": "none"}, "notes_on_the_results": {"notes": ["Relaxing moves Hg atoms by up to 1.8 Å, so the values are of a face that has rearranged, and may no longer end as it was cut."]}, "run_times": {"this_property": ["The learned potential PET-OMat, first guess at the structure, which DFT may not use (12 atoms): 10 s on 4 vCPUs (AMD EPYC).", "The learned potential PET-OMat, screening and relaxations of candidate slabs, 3 runs (at most 128 atoms): from 1.9 min (1 face) to 16 min (12 faces) on 16 vCPUs (AMD EPYC), summing to 22 min.", "r²SCAN relaxation in a fixed cell, 6 runs (cell with vacuum): from 27 s (48 atoms, 9 k-points, 7 steps) to 1.9 min (120 atoms, 6 k-points, 7 steps) on 16 vCPUs, summing to 6.8 min.", "r²SCAN single point, 9 runs (cell with vacuum): from 12 s (48 atoms, 4 k-points) to 2.1 min (120 atoms, 8 k-points) on 16 vCPUs, summing to 5.5 min.", "r²SCAN single point, 3 runs: from 10 s (12 atoms, 96 k-points) to 32 s (24 atoms, 48 k-points) on 4 vCPUs (Intel Xeon), summing to 73 s.", "r²SCAN single point with band energies, 3 runs (cell with vacuum): from 78 s (72 atoms, 8 k-points, bands at 17 k-points) to 3.1 min (120 atoms, 8 k-points, bands at 17 k-points) on 16 vCPUs (Intel Xeon), summing to 6.2 min.", "r²SCAN single point with band energies, 2 runs (12 atoms, bands at 1 k-point): 9 s (48 k-points) and 10 s (60 k-points) on 4 vCPUs (Intel Xeon).", "HSE06 single point with band energies (12 atoms, 60 k-points, bands at 5 k-points): 34 s on 16 vCPUs (Intel Xeon).", "HSE06 single point, 3 runs (4 k-points, cell with vacuum): from 57 s (48 atoms) to 2.7 min (72 atoms) on 16 vCPUs, summing to 4.6 min.", "Together these used 12 vCPU-hours.", "These runs were for 3 cuts of its faces together."]}}